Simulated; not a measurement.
{"formula": "W2TeS3", "space_group": "P-6m2", "property": "relaxed structure and formation energy", "method": {"name": "r²SCAN+rVV10", "program": "our DFT code", "known_error": "On layered crystals in our tests, it missed measured formation enthalpies by 0.08 eV per atom and volumes by 1.9% on average. Its competing phases and elements may have used any of our builds. Put on one zero, their energies agreed within 0.13 meV per atom in nine of ten, but about one magnetic run in fifty ended in another state."}, "notes": ["A learned potential took the relaxation's first steps, and DFT finished it. No distortion of lower symmetry was looked for, except any that an order of spins or orbitals brings, so the crystal may be unstable against one.", "The values with spin–orbit coupling rest on a further run, with no atom moved. All the others leave it out. In our tests on six compounds, our DFT code and VASP differed by 0.01 eV per atom on average in the coupling's effect on the formation energy. The states at the Fermi level that it has with the coupling are averaged over about 0.1 eV.", "The hull is built from a list of measured and predicted phases of these elements, in the same method. Most of those were relaxed by a learned potential and then loosely by DFT, which in a few left the potential's cell as it was.", "In our tests the cohesive energies of 22 transition metals missed by 0.4 eV per atom on average, and a compound carries its elements' errors in proportion.", "A label such as W1 counts that element's sites, in the structure's order.", "The formation energy is relative to bcc W, trigonal Te and orthorhombic S₈."], "caution": "Some of these results are doubtful; see the notes after them.", "structure": {"cell": {"a": 3.251, "c": 25.922}, "sites": [["W", "1a", 0, 0, 0], ["W", "1b", 0, 0, 0.5], ["W", "2h", "1/3", "2/3", 0.2385], ["Te", "2h", "1/3", "2/3", 0.4259], ["S", "2g", 0, 0, 0.1793], ["S", "2g", 0, 0, 0.2978], ["S", "2h", "1/3", "2/3", 0.0593]], "relaxed_in": "r²SCAN+rVV10", "before_relaxation": {"source": "a calculated one from the Alexandria database", "space_group": "P-6m2", "cell": {"a": 3.272, "c": 28.59}, "sites": [["W", "1a", 0, 0, 0], ["W", "1b", 0, 0, 0.5], ["W", "2h", "1/3", "2/3", 0.2418], ["Te", "2h", "1/3", "2/3", 0.4321], ["S", "2g", 0, 0, 0.1878], ["S", "2g", 0, 0, 0.2958], ["S", "2h", "1/3", "2/3", 0.054]]}}, "values": {"formation_energy_eV_per_atom": -0.642, "energy_above_hull_meV_per_atom": 74, "cohesive_energy_eV_per_atom": 5.4, "band_gap_eV": 0.09, "gap_is_direct": false, "least_direct_gap_eV": 0.49, "density_g_per_cm3": 8.28, "volume_Å3_per_atom": 19.77, "magnetic_order": "none", "formation_energy_with_spin_orbit_eV_per_atom": -0.616, "band_gap_with_spin_orbit_eV": 0.0, "states_at_fermi_level_with_spin_orbit_per_eV_per_atom": 0.02, "dimensions_of_bonding": 2, "is_polar": false, "nearest_neighbours_Å": {"W–S": 2.43, "W–Te": 2.69}, "neighbours": {"W1 and W3": "6 S at 2.43 Å and 6 W at 3.25 Å [WS₆ trigonal prism]", "W2": "6 Te at 2.69 Å and 6 W at 3.25 Å [WTe₆ trigonal prism]", "Te": "3 W at 2.69 Å", "S1, S2 and S3": "3 W at 2.43 Å"}, "lowest_mixture_of_other_formulas": [{"formula": "WS2", "space_group": "P6_3/mmc", "share_of_atoms": 0.75, "formation_energy_eV_per_atom": -0.916, "structure_is_from": "the Materials Project"}, {"formula": "WTe2", "space_group": "Pmn2_1", "share_of_atoms": 0.25, "formation_energy_eV_per_atom": -0.115, "structure_is_from": "the Materials Project"}], "energy_above_that_mixture_meV_per_atom": 74}, "notes_on_the_results": {"notes": ["With a gap as narrow as this crystal's, r²SCAN+rVV10 can put the wrong valley lowest, as it does in Ge.", "Through their 6 S, W1 and W3 each share edges with 6 W. Through its 6 Te, W2 shares edges with 6 W.", "The strongest bonds, judged by their lengths, form layers, and the shortest contact between those is S–S at 3.63 Å.", "Learned potentials relaxed some other structures of this formula and put them higher, and DFT didn't calculate them, so one may still be lower.", "No lower state came from starting with parallel spins.", "The band gap is indirect, from M to K. The least direct gap lies at K.", "With spin–orbit coupling any gap is at most 0.03 eV.", "In r²SCAN+rVV10, a gap as narrow as this crystal's is often half the real one, or less."]}, "run_times": {"relaxation_and_ground_state": ["The learned potential PET-MAD, first guess at the structure, which DFT may not use (12 atoms): 13 s on 4 vCPUs (AMD EPYC).", "Our DFT code, r²SCAN+rVV10 single point, 4 runs (12 atoms): from 14 s (242 k-points, light settings) to 23 s (288 k-points) on 4 vCPUs (AMD EPYC), summing to 68 s.", "Our DFT code, r²SCAN+rVV10 single point, 2 runs (12 atoms, 242 k-points, spin-polarised, light settings): 6 to 11 s each on 16 vCPUs (AMD EPYC).", "Our DFT code, r²SCAN+rVV10 relaxation, 2 runs (12 atoms): 11 s (450 k-points, 2 steps) and 12 s (162 k-points, 7 steps) on 16 vCPUs (AMD EPYC).", "Our DFT code, r²SCAN+rVV10 single point with band energies (12 atoms, 288 k-points, bands at 108 k-points): 12 s on 16 vCPUs (AMD EPYC).", "Our DFT code, r²SCAN+rVV10 single point with band energies (12 atoms, 288 k-points, bands at 16 k-points): 29 s on 4 vCPUs (AMD EPYC).", "Our DFT code, r²SCAN+rVV10+SOC single point with band energies (12 atoms, 200 k-points, bands at 10 k-points): 20 s on 16 vCPUs (AMD EPYC).", "Our DFT code, r²SCAN+rVV10+SOC single point with density of states (12 atoms, 162 k-points, 1,296-point k-mesh for the density of states): 1.8 min on 16 vCPUs (AMD EPYC).", "Together these used 56 vCPU-minutes."]}}